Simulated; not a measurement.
{"formula": "Sc4NCl5", "space_group": "C2/m", "property": "orbital make-up of the electronic states", "method": {"name": "r²SCAN, with Löwdin's projections of the states", "program": "our DFT code", "known_error": "In our tests on 61 crystals, our DFT code and VASP agreed within 0.05 eV on a centre and 1 point on a share nine times in ten, but another choice of orbitals often changes a share by 10 to 60% of itself, and typically moves a centre by 0.1 eV, or by 0.3 for an early metal's d and 0.7 for a metal's p."}, "notes": ["Our DFT code projects the states on free atoms' orbitals, made orthogonal by Löwdin's method, and our own script averages over energy, so counts and shares are approximate.", "A shell's centre is the mean energy of the middle 80% of its filled states, over all its element's atoms, and its marks are the means around their 10% and 90% points. Its count includes its share of the bonds, so a formally empty shell has one too.", "What a shell has below the lowest energy that is counted, as in the 2s bands of N, O and F, is left out, so its count can be short.", "Energies are from the Fermi level, and states are counted down to −12 eV. A shell may have gaps between its marks, so its centre is a mean and needn't be a level. Weight in a distant band can pull a mark far out, and the centre too.", "Densities of states are of both spins, and are converged to about 5%, except beside narrow peaks and in dips. Those at the Fermi level are averaged over about 0.1 eV, so beside a steep edge they take in its tail.", "The rest of the states lies in shells that aren't named, such as most elements' outer s, or in no orbital, as between the atoms. Most metals' empty p shells aren't projected on, so their neighbours' counts and shares take in part of that weight.", "The d shell of Sc is wide enough to take in part of the neighbours' states, so its weight in the filled states and at the Fermi level can be too high."], "caution": "The crystal's structure or ground state is in some doubt; see the notes after the results.", "structure": {"cell": {"a": 15.893, "b": 3.446, "c": 7.219, "beta": 103.37}, "sites": [["Sc", "4i", 0.1385, 0, 0.074], ["Sc", "4i", 0.4994, 0, 0.202], ["N", "2a", 0, 0, 0], ["Cl", "2c", 0, 0, 0.5], ["Cl", "4i", 0.3309, 0, 0.1674], ["Cl", "4i", 0.3366, 0, 0.6614]], "relaxed_in": "r²SCAN", "starting_structure": "a calculated one from the Open Quantum Materials Database"}, "values": {"filled_shells": {"Sc 3d": {"electrons_per_atom": 1.8, "centre_eV": -3.04, "lower_mark_eV": -7.0, "upper_mark_eV": -0.3}, "N 2p": {"electrons_per_atom": 4.2, "centre_eV": -4.89, "lower_mark_eV": -5.6, "upper_mark_eV": -4.7}, "Cl 3p": {"electrons_per_atom": 5.4, "centre_eV": -6.36, "lower_mark_eV": -7.6, "upper_mark_eV": -5.2}}, "states_at_the_fermi_level_per_eV_per_atom": 0.14, "mean_states_per_eV_per_atom_in_ranges_from_the_fermi_level": {"−1.5 to 0 eV": 0.27, "−0.3 to 0 eV": 0.27, "0 to 0.3 eV": 0.14, "0 to 1.5 eV": 0.47}, "shares_at_the_fermi_level_percent": {"Sc 3d": 91, "Cl 3p": 4, "N 2p": 1, "the rest": 4}, "states_at_the_fermi_level_per_eV_per_atom_of_its_element": {"Sc 3d": 0.32, "N 2p": 0.011, "Cl 3p": 0.011}}, "ground_state": {"method": "r²SCAN", "program": "our DFT code", "energy_above_hull_meV_per_atom": 25, "magnetic_order": "none"}, "notes_on_the_results": {"notes": ["Within 1.5 eV of the Fermi level the density of states, per eV and atom and averaged over about 0.1 eV, is highest (1.02) at +1.30 eV. Unaveraged, it is under 0.002, as in a gap or a very light band, from about −4.37 to −1.27 eV.", "The remaining notes are on the crystal's structure and ground state.", "The ground state's bands, in r²SCAN, touch or overlap only slightly, and that functional can close a real gap."]}, "run_times": {"this_property": ["Our DFT code, r²SCAN single point with density of states (10 atoms, 324 k-points, 4,000-point k-mesh for the density of states): 3.9 min on 16 vCPUs (Intel Xeon)."]}}